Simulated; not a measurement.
{"formula": "GeSiON2", "space_group": "P2_1", "property": "relaxed structure and formation energy", "method": {"name": "r²SCAN", "program": "dft", "known_error": "On compounds other than oxides and halides in our tests, it missed measured formation enthalpies by 0.06 eV per atom and volumes by 1.6% on average. Its competing phases and elements may have used any of our builds. Put on one zero, their energies agreed within 0.13 meV per atom in nine of ten, but about one magnetic run in fifty ended in another state."}, "notes": ["A learned potential took the relaxation's first steps, and DFT finished it. No distortion of lower symmetry was looked for, except any that an order of spins or orbitals brings, so the crystal may be unstable against one.", "The hull is built from a list of measured and predicted phases of these elements, in the same method. Most of those were relaxed by a learned potential and then loosely by DFT, which in a few left the potential's cell as it was.", "A label such as N1 counts that element's sites, in the structure's order.", "The relaxed crystal is itself among the listed phases, one from the Materials Project.", "The gap in r²SCAN is typically 20 to 30% too narrow, by our tests."], "structure": {"cell": {"a": 5.355, "b": 4.981, "c": 5.374, "beta": 116.65}, "sites": [["Ge", "2a", 0.0245, 0, 0.177], ["Si", "2a", 0.3326, 0.4985, 0.4774], ["O", "2a", 0.2353, 0.4326, 0.7171], ["N", "2a", 0.0929, 0.3566, 0.1696], ["N", "2a", 0.3498, 0.8371, 0.4203]], "relaxed_in": "r²SCAN", "before_relaxation": {"source": "a calculated one from the Materials Project", "space_group": "P2_1", "cell": {"a": 5.386, "b": 5.009, "c": 5.391, "beta": 116.92}, "sites": [["Ge", "2a", 0.0195, 0, 0.1757], ["Si", "2a", 0.3348, 0.4983, 0.4819], ["O", "2a", 0.2511, 0.4275, 0.732], ["N", "2a", 0.0869, 0.359, 0.1736], ["N", "2a", 0.3472, 0.8385, 0.4253]]}}, "values": {"formation_energy_eV_per_atom": -1.241, "energy_above_hull_meV_per_atom": 50, "cohesive_energy_eV_per_atom": 5.43, "band_gap_eV": 4.47, "gap_is_direct": false, "least_direct_gap_eV": 4.48, "density_g_per_cm3": 3.75, "volume_Å3_per_atom": 12.81, "magnetic_order": "none", "dimensions_of_bonding": 3, "is_polar": true, "nearest_neighbours_Å": {"Si–O": 1.62, "Si–N": 1.72, "Ge–O": 1.76}, "neighbours": {"Ge": "1 O at 1.76 Å and 3 N (2 at 1.82 and 1 at 1.83 Å) [GeON₃ tetrahedron]", "Si": "1 O at 1.62 Å and 3 N (1 at 1.72 and 2 at 1.73 Å) [SiON₃ tetrahedron, angles 106 to 114°]", "O": "1 Si at 1.62 Å and 1 Ge at 1.76 Å (Si–O–Ge 143°)", "N1": "1 Si at 1.73 Å and 2 Ge at 1.82 Å", "N2": "2 Si at 1.72 and 1.73 Å and 1 Ge at 1.83 Å"}, "shortest_distances_of_other_pairs_Å": {"Si–Si": 3.01, "Ge–Si": 3.02, "Ge–Ge": 3.07}, "lowest_mixture_of_other_formulas": [{"formula": "Ge3N4", "space_group": "P6_3/m", "share_of_atoms": 0.467, "formation_energy_eV_per_atom": -0.164, "structure_is_from": "the Materials Project"}, {"formula": "Si2ON2", "space_group": "Cmc2_1", "share_of_atoms": 0.333, "formation_energy_eV_per_atom": -1.831, "structure_is_from": "the Materials Project"}, {"formula": "SiO2", "space_group": "P3_221", "share_of_atoms": 0.2, "formation_energy_eV_per_atom": -3.021, "structure_is_from": "the Materials Project"}], "energy_above_that_mixture_meV_per_atom": 50}, "notes_on_the_results": {"notes": ["Through its 1 O and 3 N, Ge shares corners with 2 Ge (Ge–N–Ge 115°) and 5 Si. Through its 1 O and 3 N, Si shares corners with 5 Ge and 2 Si (Si–N–Si 121°).", "The formation energy is relative to diamond Ge, diamond Si, O₂ molecules and N₂ molecules.", "Another structure of this formula, one from the Materials Project in space group Cm, lies 1 meV per atom above the crystal, which counts as a tie, and has nearly the same volume.", "No moments survive from a start with parallel spins.", "The band gap is indirect, from a point near k = (0.33, 0, −0.33) to Γ. The least direct gap lies at Γ. Here k is in the reciprocal axes of the conventional cell."]}, "run_times": {"relaxation_and_ground_state": ["The learned potential PET-MAD, first guess at the structure, which DFT may not use (10 atoms): 15 s on 4 vCPUs (AMD EPYC).", "r²SCAN single point, 2 runs (10 atoms): 16 s (72 k-points, spin-polarised) and 19 s (300 k-points) on 4 vCPUs (AMD EPYC).", "r²SCAN relaxation (10 atoms, 72 k-points, 5 steps): 12 s on 4 vCPUs (AMD EPYC).", "r²SCAN single point with band energies, 2 runs (10 atoms, 72 k-points): 9 s (bands at 15 k-points) and 18 s (bands at 155 k-points) on 4 vCPUs (AMD EPYC).", "Together these used 5.9 vCPU-minutes."]}}